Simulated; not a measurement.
{"title": "Dissociative adsorption, on bare Si(100), with buckled dimers (p(2×2)): SiCl₄ dissociates at its bond to Cl", "sort": "dissociative adsorption", "process": "Steps of this sort occur in chemical vapour and atomic layer deposition. These molecules and this surface are one of many combinations that were calculated for comparison, and need not be a working process.", "equation": "SiCl₄ → SiCl₃* + Cl*", "notation": "A star marks what is bound to the surface.", "surface": "bare Si(100), with buckled dimers (p(2×2))", "molecules": ["SiCl₄, silicon tetrachloride"], "series": [{"series": "on several surfaces: SiCl₄ dissociates at its bond to Cl", "what_changes": "the surface", "here": "bare Si(100), with buckled dimers (p(2×2))"}, {"series": "on bare Si(100), with buckled dimers (p(2×2)): MCl₄ dissociates at its bond to Cl", "what_changes": "the central atom M", "here": "Si"}, {"series": "on bare Si(100), with buckled dimers (p(2×2)): SiL₄ dissociates at its bond to L", "what_changes": "the ligand L", "here": "Cl"}, {"series": "on bare Si(100), with buckled dimers (p(2×2)): a precursor of Si dissociates at its bond to Cl", "what_changes": "the rest of the precursor", "here": "SiCl₄"}], "method": {"slab": "The slab was cut from the bulk crystal, with 7 atomic layers and an H-capped back. The lowest 2 layers and their H are held. The cell has r²SCAN+rVV10's own lattice constants. The p(2×2) buckling stands in for the real face's closely related c(4×2). For this record DFT relaxed all but the 32 held atoms of the slab's 72 (Si₅₆H₁₆), in a periodic cell of 10.87 by 10.87 Å at 90° (1.18 nm²) that is 27.5 Å high. Any DFT that went into making the slab beforehand, as for its lattice constants, was done in our DFT code, another plane-wave PAW code.", "dft": "Plane-wave PAW DFT in VASP 6.6.1, with a cutoff of 500 eV, a 2×2 mesh of k-points shifted from Γ by 0.5 and 0.5 of a step, Gaussian smearing of 0.01 eV and a dipole correction. Each gas is one molecule in a box, at the same cutoff. The PAW datasets are VASP's Cl_h, H_GW and Si, whose projectors are applied in real space on slabs. Structures were converged on r²SCAN+rVV10's own forces, to 0.03 eV/Å unless a doubt says otherwise, by our optimiser, in which a learned potential only chooses the next point. Each energy is then a single point from a fresh start, with its total moment held at a whole number. Where a closed shell on a slab had orbitals that polarise easily, or a narrow gap, a start with opposed moments was tried too, and a triplet if that won, if the gap was narrow or, in r²SCAN+rVV10, if one atom had filled and empty levels close together. A molecule with a small gap was tried at other total moments. Other methods began from r²SCAN+rVV10's moments, and on a slab kept an open shell's total. The lowest state is given, and that search can miss a lower one. The values in HSE06-D3(BJ), rev-vdW-DF2 and RPBE are such single points on r²SCAN+rVV10's structures, and not those methods' own minima or saddles. RPBE has no dispersion term, so can put a state that dispersion binds, as it does a large adsorbed molecule, far too high. Short launches in RPBE start each run, seed its spins, and print the charges of r²SCAN+rVV10's orbitals, which they then hold still. Their energies and forces, of which VASP can warn, aren't used.", "search": "Paths were searched with the potential PET-MAD (PET-MAD-S 1.6, learned from r²SCAN without spin), with D3(BJ) added. From 8 choices of reacting atoms it relaxed 204 poses with the bonds half made, tried to climb from 23 of them to saddles, and drove the bonds from 20 other starts, and found 7 paths, repeats included. The choices were of these sorts: with the molecule's Si brought to a Si atom bonded to three Si, and its Cl to a Si atom bonded to three Si, across the bond between those; with the molecule's Si brought to a Si atom bonded to three Si, and its Cl to a Si atom bonded to three Si. A second learned potential made 134 further searches for saddles and relaxed 200 poses of the adsorbed gas. The path that is given began as the second potential's proposal. 4 of the lowest paths were then tried in DFT. The record gives one that runs downhill from the gas if there is one, and otherwise the lowest, preferring those without side reactions. Each saddle has a negative curvature in DFT, and was followed down on both sides. A lower path, or another reaction altogether, may exist. Any barrier between the gas and the path's start wasn't searched for in DFT.", "zero_point_terms": "They are harmonic, from the vibrations of 12 atoms at and around the reacting bonds, with all the others held. Each is for r²SCAN+rVV10's own states, and needn't suit a method whose value is between others. DFT's are from central differences of 0.03 Å, which soften the turning of an X–H, so that a free H₂'s or HF's reads up to about 200i cm⁻¹. "}, "known_errors": ["This sort of step missed our check against measurements. Against 2 measured activation energies of water's and methanol's sticking on Si(001), with zero-point terms added, r²SCAN+rVV10 was off by 0.45 eV on average (123% of their mean size), and too low in each. On the same structures the error was 0.27 eV (74%) in HSE06-D3(BJ), 0.33 eV (92%) in rev-vdW-DF2, 0.15 eV (40%) in RPBE. An apparent activation energy of sticking is only a rough measure of the saddle's energy from the gas. No precursor was checked. These checks, and any counts of repeated searches, are from calculations in our DFT code, another code. On our DFT code's structures for 81 cases, VASP's barriers and energies differed from that code's by a mean 0.016 eV in r²SCAN+rVV10 (1.4% of their mean size), by 0.009 eV or less in HSE06-D3(BJ) and RPBE (under 1%), and by 0.031 eV in rev-vdW-DF2 (3%). In the 38 quickest of 64 cases that were repeated whole, r²SCAN+rVV10's values differed by a median 0.013 eV (1%). But three of those searches ended with another path or site, and had values up to fourfold, or 1.5 eV, apart.", "In 97 random steps of this kind, searched with one potential, a second search with twice the tries found a path more than 0.1 eV lower, or one with no barrier, in 16, where barriers averaged 0.9 eV. Three slower ones hadn't ended, and neither search can find a mechanism that wasn't among its routes.", "In our DFT code, a finer k-mesh moved barriers and reaction energies by under 0.01 eV on average (under 1%), and by 0.17 eV at most.", "Energies are electronic ones, extrapolated to no smearing, with no zero-point, thermal or entropy terms and no spin–orbit coupling. They hold for this slab and coverage, and the slab's size wasn't varied for this case."], "reacting_bonds": {"site_and_mechanism": "with the molecule's Si brought to a Si atom bonded to three Si, and its Cl to a Si atom bonded to three Si", "bonds_to_form": ["Si73–Si50", "Cl75–Si49"], "bonds_to_break": ["Si73–Cl75"]}, "outcome": "One saddle was found on the path.", "values": [{"quantity": "barrier", "definition": "The energy of the saddle less that of the adsorbed complex. The path itself starts 0.22 eV above the latter, and no barrier between those two was calculated.", "eV": {"r²SCAN+rVV10": 0.25, "HSE06-D3(BJ)": 0.23, "rev-vdW-DF2": 0.11, "RPBE": 0.49}, "agreement": "The slab's 3 methods with dispersion span 0.14 eV, or 56% of r²SCAN+rVV10's value.", "zero_point_term_to_add_eV": {"r²SCAN+rVV10": -0.02}}, {"quantity": "saddle's energy from the gas", "definition": "The energy of the saddle less that of the reactants apart. It's negative where the saddle lies below the gas's level.", "eV": {"r²SCAN+rVV10": -0.19, "HSE06-D3(BJ)": -0.4, "rev-vdW-DF2": -0.36, "RPBE": 0.73}, "agreement": "The slab's 3 methods with dispersion agree on the sign, and span 0.21 eV, or 111% of r²SCAN+rVV10's value. RPBE, without dispersion, has the opposite sign to r²SCAN+rVV10.", "zero_point_term_to_add_eV": {"r²SCAN+rVV10": -0.01}}, {"quantity": "reverse barrier", "definition": "The energy of the saddle less that of the path's end.", "eV": {"r²SCAN+rVV10": 2.09, "HSE06-D3(BJ)": 2.07, "rev-vdW-DF2": 1.84, "RPBE": 2.03}, "agreement": "The slab's 3 methods with dispersion span 0.25 eV, or 12% of r²SCAN+rVV10's value.", "zero_point_term_to_add_eV": {"r²SCAN+rVV10": -0.04}}, {"quantity": "largest rise", "definition": "Each method's own largest rise from one state to a later one, between the reactants and the products, among the states that it calculated. In r²SCAN+rVV10 it's from the adsorbed complex to the saddle.", "eV": {"r²SCAN+rVV10": 0.25, "HSE06-D3(BJ)": 0.23, "rev-vdW-DF2": 0.11, "RPBE": 0.73}, "agreement": "The slab's 3 methods with dispersion span 0.14 eV, or 56% of r²SCAN+rVV10's value.", "zero_point_term_to_add_eV": {"r²SCAN+rVV10": -0.02}}, {"quantity": "adsorption energy", "definition": "The energy of the adsorbed complex less that of the reactants apart. It's negative where the gas binds, before it reacts. Only places near the reacting sites were searched.", "eV": {"r²SCAN+rVV10": -0.44, "HSE06-D3(BJ)": -0.62, "rev-vdW-DF2": -0.48, "RPBE": 0.24}, "agreement": "The slab's 3 methods with dispersion agree on the sign, and span 0.18 eV, or 41% of r²SCAN+rVV10's value. RPBE, without dispersion, has the opposite sign to r²SCAN+rVV10.", "zero_point_term_to_add_eV": {"r²SCAN+rVV10": 0.01}}, {"quantity": "reaction energy", "definition": "The energy of the path's end less that of the reactants apart. It's negative where the step releases energy. The product is the minimum in which this path ends, and may not be the lowest.", "eV": {"r²SCAN+rVV10": -2.29, "HSE06-D3(BJ)": -2.47, "rev-vdW-DF2": -2.21, "RPBE": -1.3}, "agreement": "The slab's 3 methods with dispersion agree on the sign, and span 0.26 eV, or 11% of r²SCAN+rVV10's value. RPBE, without dispersion, has the same sign as r²SCAN+rVV10.", "zero_point_term_to_add_eV": {"r²SCAN+rVV10": 0.03}}, {"quantity": "reaction energy to the lowest product found", "definition": "The same equation's energy, to the lowest product of a separate search over sites and conformers, which a learned potential proposed and DFT relaxed. No path to that product was calculated. This case's series take this value. Its route or site, before it relaxed: with the molecule's Si brought to a Si atom bonded to three Si, and its Cl to a Si atom bonded to three Si, across the bond between those. In it Si50 is bonded to Si73, Si42, Si41 and Si53; Si53 is bonded to Cl74, Si45, Si44 and Si50; Si73 is bonded to Cl76, Cl75, Cl77 and Si50; Cl74 is bonded to Si53.", "eV": {"r²SCAN+rVV10": -2.61, "HSE06-D3(BJ)": -2.82, "rev-vdW-DF2": -2.5, "RPBE": -1.61}, "agreement": "The slab's 3 methods with dispersion agree on the sign, and span 0.32 eV, or 12% of r²SCAN+rVV10's value. RPBE, without dispersion, has the same sign as r²SCAN+rVV10."}], "rate_constants": {"about": "log₁₀ of rates in s⁻¹ over one saddle at one site, by harmonic transition-state theory. Each takes its method's energies, and r²SCAN+rVV10's quantum vibrations of the atoms that the zero-point terms cover, with those under 50 cm⁻¹ raised to that. The spread is that of the methods with dispersion. It isn't the whole error, since tunnelling, other paths, anharmonic motion and the other atoms' entropy are left out. None is given where a barrier is too low for the theory, or from a molecule that the method binds by under 3kT. They haven't been checked against measurements, and aren't rates of growth or etching.", "tables": [{"of": "From the gas over the saddle. It's for a free site and an ideal gas at 1 Torr, and holds while adsorbed molecules mostly desorb again. None is given where they would mostly fill the site.", "rates": [{"celsius": 100, "log10_per_second": {"r²SCAN+rVV10": 3.3, "HSE06-D3(BJ)": null, "rev-vdW-DF2": null, "RPBE": -9.1}}, {"celsius": 200, "log10_per_second": {"r²SCAN+rVV10": 3.0, "HSE06-D3(BJ)": null, "rev-vdW-DF2": null, "RPBE": -6.9}}, {"celsius": 300, "log10_per_second": {"r²SCAN+rVV10": 2.8, "HSE06-D3(BJ)": null, "rev-vdW-DF2": 4.3, "RPBE": -5.4}}, {"celsius": 400, "log10_per_second": {"r²SCAN+rVV10": 2.6, "HSE06-D3(BJ)": 4.2, "rev-vdW-DF2": 3.9, "RPBE": -4.3}, "spread_in_decades": 1.6}]}, {"of": "From the adsorbed complex over the saddle. The molecule can desorb instead, so this doesn't rank gases by how readily they react.", "rates": [{"celsius": 100, "log10_per_second": {"r²SCAN+rVV10": 9.0, "HSE06-D3(BJ)": 9.3, "rev-vdW-DF2": 10.8, "RPBE": null}, "spread_in_decades": 1.8}, {"celsius": 200, "log10_per_second": {"r²SCAN+rVV10": 9.7, "HSE06-D3(BJ)": 9.9, "rev-vdW-DF2": 11.1, "RPBE": null}, "spread_in_decades": 1.4}, {"celsius": 300, "log10_per_second": {"r²SCAN+rVV10": 10.1, "HSE06-D3(BJ)": 10.3, "rev-vdW-DF2": 11.3, "RPBE": null}, "spread_in_decades": 1.2}, {"celsius": 400, "log10_per_second": {"r²SCAN+rVV10": 10.4, "HSE06-D3(BJ)": 10.6, "rev-vdW-DF2": 11.5, "RPBE": null}, "spread_in_decades": 1.1}]}, {"of": "Backwards from the path's end over the saddle.", "rates": [{"celsius": 100, "log10_per_second": {"r²SCAN+rVV10": -15.2, "HSE06-D3(BJ)": -14.8, "rev-vdW-DF2": -11.8, "RPBE": -14.4}, "spread_in_decades": 3.4}, {"celsius": 200, "log10_per_second": {"r²SCAN+rVV10": -9.2, "HSE06-D3(BJ)": -9.0, "rev-vdW-DF2": -6.6, "RPBE": -8.6}, "spread_in_decades": 2.6}, {"celsius": 300, "log10_per_second": {"r²SCAN+rVV10": -5.4, "HSE06-D3(BJ)": -5.2, "rev-vdW-DF2": -3.2, "RPBE": -4.8}, "spread_in_decades": 2.2}, {"celsius": 400, "log10_per_second": {"r²SCAN+rVV10": -2.7, "HSE06-D3(BJ)": -2.5, "rev-vdW-DF2": -0.8, "RPBE": -2.2}, "spread_in_decades": 1.9}]}]}, "notes": ["HSE06-D3(BJ)'s exact exchange is on VASP's coarser grid (PRECFOCK = Fast). "], "states": {"about": "All of these are r²SCAN+rVV10's, unless a key names another method. An atom's number is its place in the cell, and a bonded neighbour is any atom within about 1.3 times the sum of the covalent radii, which at a saddle can be a mere contact. Energies count from the surface before the step, with any arriving gas far away. An imaginary wavenumber is from DFT's curvature along a direction that the optimiser's model gave, so its size is roughly a lower limit. An atom's moment is that within its Voronoi cell. A slab's gap and edges are those of the whole thin slab at its k-points, surface states and underside included, so they aren't the material's own. Those points omit Γ, so they can overstate even the slab's gap, and serve only to compare states. Where a molecule has no bound empty level, its LUMO is a state of its box. The dipole is the whole cell's, and is positive where its positive end is on top. Bader's charges are left out where their basins were doubtful, and on a slab with covalent bonds between like atoms, where their signs can mislead. Hirshfeld's are on another scale, and are usually several times smaller. ", "in_order": [{"state": "the surface before the step", "is": "a minimum", "bonded_neighbours_Å": {"Si49": "Si48 2.33, Si41 2.33, Si52 2.34", "Si50": "Si53 2.34, Si42 2.38, Si41 2.38"}, "hirshfeld_charges_e": {"Si49": 0.1, "Si50": -0.08}, "gap_eV": {"r²SCAN+rVV10": 0.44, "HSE06-D3(BJ)": 0.8}, "band_edges_from_the_vacuum_eV": {"r²SCAN+rVV10": {"highest_filled": -5.35, "lowest_empty": -4.9}, "HSE06-D3(BJ)": {"highest_filled": -5.5, "lowest_empty": -4.7}}, "dipole_e_Å": -0.22}, {"state": "the arriving gas", "is": "a molecule of SiCl₄", "lengths_Å": {"Si73–Cl75": 2.02}, "bonded_neighbours_Å": {"Si73": "Cl75 2.02, Cl77 2.02, Cl76 2.02, Cl74 2.02", "Cl75": "Si73 2.02"}, "hirshfeld_charges_e": {"Si73": 0.34, "Cl75": -0.09}, "homo_lumo_gap_eV": {"r²SCAN+rVV10": 7.12, "HSE06-D3(BJ)": 7.92}}, {"state": "the adsorbed complex", "is": "a minimum off the path, the lowest that was found with the gas whole, which may lie at another site", "energy_eV": -0.44, "lengths_Å": {"Si73–Cl75": 2.04, "Cl75–Si49": 3.22, "Cl77–Si50": 3.79}, "bonded_neighbours_Å": {"Si49": "Si41 2.33, Si48 2.33, Si52 2.35", "Si50": "Si53 2.33, Si42 2.38, Si41 2.38", "Si73": "Cl74 2.01, Cl76 2.02, Cl77 2.02, Cl75 2.04", "Cl75": "Si73 2.04", "Cl77": "Si73 2.02"}, "hirshfeld_charges_e": {"Si49": 0.09, "Si50": -0.09, "Si73": 0.35, "Cl75": -0.04, "Cl77": -0.05}, "gap_eV": {"r²SCAN+rVV10": 0.45, "HSE06-D3(BJ)": 0.81}, "dipole_e_Å": -0.06}, {"state": "the path's start", "is": "a minimum", "energy_eV": -0.21, "lengths_Å": {"Si73–Si50": 2.42, "Cl75–Si49": 3.65, "Si73–Cl75": 2.12}}, {"state": "the saddle", "is": "a saddle", "energy_eV": -0.19, "lengths_Å": {"Si73–Si50": 2.41, "Cl75–Si49": 3.07, "Si73–Cl75": 2.17}, "angles_deg": {"Cl75–Si73–Si50": 90, "Si73–Cl75–Si49": 120}, "bonded_neighbours_Å": {"Si49": "Si41 2.33, Si48 2.35, Si52 2.36", "Si50": "Si41 2.34, Si42 2.35, Si53 2.38, Si73 2.41", "Si73": "Cl77 2.09, Cl76 2.12, Cl75 2.17, Cl74 2.21, Si50 2.41", "Cl75": "Si73 2.17"}, "hirshfeld_charges_e": {"Si49": 0.12, "Si50": -0.02, "Si73": 0.26, "Cl75": -0.1}, "gap_eV": {"r²SCAN+rVV10": 0.48, "HSE06-D3(BJ)": 0.83}, "dipole_e_Å": -0.8}, {"state": "the path's end", "is": "a minimum", "energy_eV": -2.29, "lengths_Å": {"Si73–Si50": 2.32, "Cl75–Si49": 2.08, "Si73–Cl75": 4.16}, "bonded_neighbours_Å": {"Si49": "Cl75 2.08, Si41 2.36, Si48 2.36, Si52 2.44", "Si50": "Si73 2.32, Si42 2.35, Si41 2.35, Si53 2.38", "Si73": "Cl77 2.03, Cl74 2.05, Cl76 2.05, Si50 2.32", "Cl75": "Si49 2.08"}, "hirshfeld_charges_e": {"Si49": 0.09, "Si50": -0.01, "Si73": 0.26, "Cl75": -0.12}, "moments_muB": {"cell": 0.0, "Si53": 0.18, "Si52": -0.16}, "gap_eV": {"r²SCAN+rVV10": 0.35, "HSE06-D3(BJ)": 0.7}, "dipole_e_Å": -0.36}]}, "structures": {"about": "Positions in Å of the reacting groups and the atoms that hold them, with the vacuum along +z. The slab is periodic in its plane, so two bonded atoms may be printed a cell apart. The minima and saddles are r²SCAN+rVV10's.", "the path's start": "Si41 4.16 6.78 13.71; Si42 6.81 9.43 13.71; Si48 1.36 3.92 13.78; Si49 3.42 4.72 14.53; Si50 5.90 7.69 15.00; Si52 5.00 3.13 15.22; Si53 7.55 6.04 14.53; Si73 5.30 8.26 17.27; Cl74 3.91 9.63 16.22; Cl75 4.76 6.23 17.57; Cl76 7.33 8.78 17.59; Cl77 4.63 8.91 19.14", "the saddle": "Si41 4.15 6.75 13.64; Si42 6.79 9.42 13.74; Si48 1.37 3.93 13.82; Si49 3.42 4.75 14.60; Si50 5.85 7.65 14.97; Si52 5.01 3.12 15.23; Si53 7.53 6.02 14.51; Si73 5.08 8.09 17.21; Cl74 4.01 9.75 16.22; Cl75 4.11 6.15 17.24; Cl76 7.12 8.24 17.79; Cl77 4.33 8.61 19.08", "the path's end": "Si41 4.09 6.71 13.73; Si42 6.84 9.46 13.64; Si48 1.42 3.95 13.75; Si49 3.23 4.88 14.94; Si50 5.93 7.66 14.84; Si52 4.95 3.17 15.22; Si53 7.58 5.98 14.51; Si73 5.59 8.39 17.02; Cl74 3.75 9.30 17.11; Cl75 2.57 5.54 16.80; Cl76 7.00 9.81 17.51; Cl77 5.69 6.91 18.41"}, "run_times": ["search for the step's paths with the learned potential PET-MAD and D3(BJ) (77 atoms): 2,179 s on 16 vCPUs (AMD EPYC).", "first guesses at the step's saddles with the learned potential PET-MAD and D3(BJ) (77 atoms): 297 s on 16 vCPUs (AMD EPYC).", "searches for saddles and their ends with a learned potential, and not DFT, 3 runs (77 atoms): 5 to 354 s each on one shared H100.", "turning groups about their bonds, with no energies: 2 s on 4 vCPUs (AMD EPYC).", "relaxations with a learned potential, and not DFT, 2 runs (77 atoms): 16 to 47 s each on one shared H100.", "checks of the proposed structures with the learned potential PET-MAD and D3(BJ), 2 runs (77 atoms): 27 to 161 s each on 8 vCPUs (AMD EPYC).", "r²SCAN+rVV10 relaxation in VASP, with the learned potential PET-MAD choosing the steps, 9 runs (72 to 77 atoms): 300 to 1,290 s each on 32 vCPUs (AMD EPYC, Intel Xeon).", "r²SCAN+rVV10 single point in VASP, after a rough start in RPBE, 12 runs (72 to 77 atoms): 548 to 1,743 s each on 32 vCPUs (AMD EPYC, Intel Xeon).", "r²SCAN+rVV10 relaxation of a molecule in VASP, with the learned potential PET-MAD choosing the steps (5 atoms): 163 s on 8 vCPUs (AMD EPYC).", "r²SCAN+rVV10 single point of a molecule in VASP, after a rough start in RPBE (5 atoms): 91 s on 8 vCPUs (AMD EPYC).", "r²SCAN+rVV10 search for saddles and their ends in VASP, with the learned potential PET-MAD choosing the steps (77 atoms): 6,044 s on 32 vCPUs (Intel Xeon).", "search for the lowest product with the learned potential PET-MAD and D3(BJ) (77 atoms): 255 s on 16 vCPUs (AMD EPYC).", "rev-vdW-DF2 single point in VASP, after a rough start in RPBE, 4 runs (72 to 77 atoms): 962 to 1,525 s each on 16 vCPUs (AMD EPYC, Intel Xeon).", "RPBE single point in VASP, after a rough start in RPBE, 4 runs (72 to 77 atoms): 436 to 819 s each on 16 vCPUs (AMD EPYC, Intel Xeon).", "HSE06-D3(BJ) single point in VASP, after a rough start in RPBE, 5 runs (72 to 77 atoms): 1,326 to 6,986 s each on 32 vCPUs (AMD EPYC, Intel Xeon).", "rev-vdW-DF2 single point of a molecule in VASP, after a rough start in RPBE (5 atoms): 49 s on 8 vCPUs (AMD EPYC).", "RPBE single point of a molecule in VASP, after a rough start in RPBE (5 atoms): 23 s on 8 vCPUs (Intel Xeon).", "HSE06-D3(BJ) single point of a molecule in VASP, after a rough start in RPBE (5 atoms): 42 s on 8 vCPUs (AMD EPYC).", "rev-vdW-DF2 single point in VASP, after a rough start in RPBE (77 atoms): 1,232 s on 32 vCPUs (AMD EPYC).", "RPBE single point in VASP, after a rough start in RPBE (77 atoms): 772 s on 32 vCPUs (Intel Xeon).", "r²SCAN+rVV10 force constants by finite differences in VASP, 4 runs (72 to 77 atoms): 3,826 to 9,833 s each on 32 vCPUs (AMD EPYC, Intel Xeon).", "r²SCAN+rVV10 force constants by finite differences in VASP (5 atoms): 1,068 s on 8 vCPUs (Intel Xeon)."]}